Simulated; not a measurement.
{"formula": "FeCo6Pt", "space_group": "C2/m", "property": "relaxed structure and formation energy", "method": {"name": "r²SCAN", "program": "dft", "known_error": "On magnetic metals in our tests, it missed measured formation enthalpies by 0.08 eV per atom and volumes by 2% on average. Its competing phases and elements may have used any of our builds. Put on one zero, their energies agreed within 0.13 meV per atom in nine of ten, but about one magnetic run in fifty ended in another state."}, "notes": ["A learned potential took the relaxation's first steps, and DFT finished it. No distortion of lower symmetry was looked for, except any that an order of spins or orbitals brings, so the crystal may be unstable against one.", "The values with spin–orbit coupling rest on a further run, with no atom moved and the spins started along c. All the others leave it out.", "The hull is built from a list of measured and predicted phases of these elements, in the same method. Most of those were relaxed by a learned potential and then loosely by DFT, which in a few left the potential's cell as it was.", "In our tests the cohesive energies of 22 transition metals missed by 0.4 eV per atom on average, and a compound carries its elements' errors in proportion.", "The states at the Fermi level are averaged over about 0.1 eV.", "A label such as Co1 counts that element's sites, in the structure's order.", "The formation energy is relative to ferromagnetic bcc Fe, ferromagnetic fcc Co (lower in r²SCAN than its usual form) and fcc Pt.", "Our list of phases has no other structure of this formula, so none was compared.", "r²SCAN puts the magnetic metals Cr, Fe and Co too low in energy beside many of their compounds, so one that has been made can seem unstable, most of all where that element is among its competing phases. In our tests, the formation energies of CoSb, Co₂P, Zr₂Co, HfCo₂, FeGe, FeSi and Cr₃Si lay about 0.1 to 0.2 eV per atom above measured ones, but those of Pt's alloys with Cr or Fe (CrPt₃, FePt, FePt₃ and Fe₃Pt) lay about as far below.", "r²SCAN can give a metal moments that are too large, or that the real one lacks, and can choose the wrong order."], "structure": {"cell": {"a": 8.055, "b": 3.575, "c": 7.235, "beta": 116.72}, "sites": [["Fe", "2a", 0, 0, 0], ["Co", "4i", 0.2437, 0, 0.3644], ["Co", "4i", 0.2531, 0, 0.8781], ["Co", "4i", 0.4958, 0, 0.2413], ["Pt", "2c", 0, 0, 0.5]], "relaxed_in": "r²SCAN", "before_relaxation": {"source": "a calculated one from the Alexandria database", "space_group": "C2/m", "cell": {"a": 8.043, "b": 3.597, "c": 7.256, "beta": 116.79}, "sites": [["Fe", "2a", 0, 0, 0], ["Co", "4i", 0.243, 0, 0.363], ["Co", "4i", 0.2538, 0, 0.8801], ["Co", "4i", 0.4962, 0, 0.2409], ["Pt", "2c", 0, 0, 0.5]]}}, "values": {"formation_energy_eV_per_atom": -0.023, "energy_above_hull_meV_per_atom": 91, "cohesive_energy_eV_per_atom": 4.86, "band_gap_eV": 0.0, "states_at_fermi_level_per_eV_per_atom": 0.81, "unenhanced_sommerfeld_coefficient_mJ_per_K2_per_mol_of_atoms": 1.9, "density_g_per_cm3": 10.79, "volume_Å3_per_atom": 11.63, "magnetic_order": "ferromagnetic", "kind_of_order_is_decided_in_this_method": true, "net_moment_μB_per_formula_unit": 14.55, "formation_energy_with_spin_orbit_eV_per_atom": -0.021, "band_gap_with_spin_orbit_eV": 0.0, "states_at_fermi_level_with_spin_orbit_per_eV_per_atom": 0.8, "dimensions_of_bonding": 3, "is_polar": false, "nearest_neighbours_Å": {"Co–Co": 2.47, "Fe–Co": 2.48, "Co–Pt": 2.56}, "neighbours": {"Fe": "12 Co at 2.48 to 2.56 Å [cuboctahedron]", "Co1": "1 Fe at 2.48 Å, 8 Co at 2.51 to 2.68 Å and 3 Pt (1 at 2.56 and 2 at 2.57 Å) [cuboctahedron]", "Co2": "8 Co (1 at 2.47, 2 at 2.51 and 5 at 2.53 Å), 3 Fe (2 at 2.52 and 1 at 2.56 Å) and 1 Pt at 2.57 Å [cuboctahedron]", "Co3": "8 Co at 2.47 to 2.68 Å, 2 Fe at 2.51 Å and 2 Pt at 2.58 Å [cuboctahedron]", "Pt": "12 Co (2 at 2.56, 6 at 2.57 and 4 at 2.58 Å) [cuboctahedron]"}, "shortest_distances_of_other_pairs_Å": {"Fe–Fe": 3.57, "Pt–Pt": 3.57, "Fe–Pt": 3.62}, "lowest_mixture_of_other_formulas": [{"formula": "Co3Pt", "space_group": "P6_3/mmc", "share_of_atoms": 0.5, "formation_energy_eV_per_atom": -0.117, "structure_is_from": "the Materials Project"}, {"formula": "Fe3Co4", "space_group": "I4/mmm", "share_of_atoms": 0.292, "formation_energy_eV_per_atom": -0.189, "structure_is_from": "Alexandria"}, {"formula": "Co", "share_of_atoms": 0.208}], "energy_above_that_mixture_meV_per_atom": 91}, "run_times": {"relaxation_and_ground_state": ["The learned potential PET-OMat, first guess at the structure, which DFT may not use (8 atoms): 7 s on 4 vCPUs (AMD EPYC).", "r²SCAN single point, 2 runs (8 atoms): 21 s (120 k-points, spin-polarised) and 21 s (480 k-points, light settings) on 4 vCPUs (Intel Xeon).", "r²SCAN single point, 40 runs (spin-polarised): from 7 s (8 atoms, 480 k-points, light settings) to 59 s (16 atoms, 288 k-points, light settings) on 16 vCPUs, summing to 15 min.", "r²SCAN relaxation, 3 runs (spin-polarised): from 26 s (8 atoms, 450 k-points, 7 steps) to 39 s (16 atoms, 240 k-points, 9 steps) on 16 vCPUs, summing to 1.7 min.", "r²SCAN single point with band energies, 2 runs (8 atoms, 960 k-points, bands at 318 k-points, spin-polarised): 25 s each on 16 vCPUs (AMD EPYC).", "r²SCAN single point with density of states (8 atoms, 240 k-points, 1,920-point k-mesh for the density of states, spin-polarised): 14 s on 16 vCPUs (AMD EPYC).", "r²SCAN+SOC single point with density of states (8 atoms, 240 k-points, 1,920-point k-mesh for the density of states): 42 s on 16 vCPUs (AMD EPYC).", "Together these used 4.9 vCPU-hours."]}}